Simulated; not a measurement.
{"formula": "KCaBr3", "space_group": "Pnma", "property": "phonon spectrum", "method": {"name": "harmonic phonons by finite displacements in r²SCAN+rVV10", "program": "The DFT code for the forces and phonopy 4.13 for the interpolation, with our own scripts for the force constants and sums", "known_error": "In our tests of r²SCAN on insulators without moments, the highest optical frequency at Γ, without any longitudinal shift, was typically 1.3% from the measured one (91 crystals) and the entropy at 298 K 1.2% (62), with nine in ten within about 6 and 4%, but one soft polar mode was 30% too low."}, "notes": ["The force constants are from frozen waves at 8 distinct wavevectors, on a superlattice that is at least 14 Å across.", "The LO–TO splitting is from Born charges and ε∞ found by perturbation theory with r²SCAN.", "The optical frequencies at Γ are without the shift of the longitudinal modes.", "The sums over the modes are given whether or not the crystal survives to each temperature, and leave out anharmonicity and thermal expansion.", "An instability between the calculated wavevectors could be missed, as could a weak one to a uniform strain.", "The Debye temperature is that of a Debye spectrum with the same mean frequency, and can lie far from the usual one, which rests on the sound waves.", "The dispersion's lines are in the reciprocal axes of the conventional cell, and run from Γ up to the wave that doubles the primitive cell. A point with * is interpolated, which is least sure for the lowest branches, and can make a real mode imaginary. At ζ = 0 the longitudinal modes have their shift for that direction.", "Wavevectors q are in the reciprocal axes of the conventional cell.", "The remaining notes are on the crystal's structure and ground state.", "The gap of a halide in r²SCAN+rVV10 is typically 25 to 35% too narrow, by our tests."], "structure": {"cell": {"a": 8.004, "b": 10.889, "c": 7.442}, "sites": [["K", "4c", 0.086, 0.25, 0.4676], ["Ca", "4a", 0, 0, 0], ["Br", "4c", 0.4703, 0.25, 0.6145], ["Br", "8d", 0.1927, 0.5562, 0.6842]], "relaxed_in": "r²SCAN+rVV10", "starting_structure": "a calculated one from the Materials Cloud three-dimensional crystals database, as copied in the data set Massive Atomic Diversity"}, "values": {"has_imaginary_modes": false, "highest_frequency_cm-1": 248, "optical_frequencies_at_gamma_cm-1": [27, 43, 44, 45, 46, 47, 52, 56, 57, 58, 59, 61, 61, 61, 65, 66, 67, 69, 72, 73, 74, 76, 80, 80, 82, 85, 93, 98, 100, 105, 108, 110, 111, 111, 112, 122, 124, 125, 130, 131, 131, 133, 151, 153, 157, 192, 192, 193, 193, 200, 200, 204, 204, 208, 209, 220, 223], "highest_longitudinal_frequency_at_gamma_cm-1": 248, "frequencies_at_zone_boundary_cm-1": {"q = (0, 1/2, 0)": [21, 21, 28, 28, 41, 41, 44, 44, 46, 46, 52, 52, 56, 56, 62, 62, 64, 64, 70, 70, 74, 74, 78, 78, 79, 79, 88, 88, 101, 101, 106, 106, 108, 108, 110, 110, 112, 112, 117, 117, 123, 123, 133, 133, 133, 133, 148, 148, 192, 192, 194, 194, 204, 204, 205, 205, 215, 215, 238, 238], "q = (0, 1/2, 1/2)": [22, 22, 32, 32, 36, 36, 44, 44, 51, 51, 56, 56, 57, 57, 59, 59, 60, 60, 66, 66, 73, 73, 76, 76, 96, 96, 101, 101, 106, 106, 107, 107, 108, 108, 108, 108, 112, 112, 115, 115, 121, 121, 123, 123, 134, 134, 134, 134, 195, 195, 196, 196, 201, 201, 206, 206, 227, 227, 227, 227], "q = (0, 0, 1/2)": [28, 28, 30, 30, 37, 37, 46, 46, 49, 49, 53, 53, 56, 56, 57, 57, 60, 60, 68, 68, 73, 73, 74, 74, 83, 83, 94, 94, 104, 104, 106, 106, 107, 107, 109, 109, 112, 112, 119, 119, 123, 123, 132, 132, 134, 134, 142, 142, 195, 195, 197, 197, 202, 202, 211, 211, 217, 217, 227, 227], "q = (1/2, 1/2, 0)": [30, 30, 30, 30, 41, 41, 41, 41, 52, 52, 52, 52, 58, 58, 58, 58, 67, 67, 67, 67, 75, 75, 75, 75, 98, 98, 98, 98, 106, 106, 106, 106, 108, 108, 108, 108, 114, 114, 114, 114, 120, 120, 120, 120, 134, 134, 134, 134, 195, 195, 195, 195, 201, 201, 201, 201, 232, 232, 232, 232], "q = (1/2, 0, 1/2)": [30, 30, 30, 30, 41, 41, 45, 45, 50, 50, 51, 51, 56, 56, 61, 61, 62, 62, 63, 63, 65, 65, 72, 72, 74, 74, 77, 77, 90, 90, 101, 101, 106, 106, 114, 114, 115, 115, 124, 124, 129, 129, 130, 130, 152, 152, 155, 155, 192, 192, 192, 192, 201, 201, 211, 211, 216, 216, 219, 219], "q = (1/2, 1/2, 1/2)": [32, 32, 32, 32, 42, 42, 42, 42, 46, 46, 46, 46, 57, 57, 57, 57, 64, 64, 64, 64, 72, 72, 72, 72, 82, 82, 82, 82, 101, 101, 101, 101, 112, 112, 112, 112, 115, 115, 115, 115, 130, 130, 130, 130, 143, 143, 143, 143, 192, 192, 192, 192, 212, 212, 212, 212, 217, 217, 217, 217], "q = (1/2, 0, 0)": [32, 32, 36, 36, 40, 40, 41, 41, 46, 46, 50, 50, 56, 56, 59, 59, 67, 67, 69, 69, 71, 71, 73, 73, 82, 82, 93, 93, 102, 102, 105, 105, 108, 108, 111, 111, 114, 114, 114, 114, 119, 119, 130, 130, 138, 138, 141, 141, 194, 194, 197, 197, 201, 201, 212, 212, 215, 215, 233, 233]}, "dispersion_cm-1": {"(ζ, 0, 0)": {"ζ = 0": [0, 0, 0, 27, 43, 44, 45, 46, 47, 53, 56, 57, 58, 59, 61, 61, 62, 65, 66, 67, 69, 72, 73, 74, 76, 80, 81, 82, 85, 93, 98, 100, 105, 108, 110, 111, 111, 113, 122, 124, 125, 131, 131, 133, 140, 151, 153, 157, 192, 192, 193, 200, 200, 204, 204, 208, 209, 220, 222, 245], "ζ = 1/4*": [20, 20, 32, 36, 39, 42, 44, 47, 49, 51, 52, 52, 54, 55, 58, 58, 62, 63, 66, 69, 70, 74, 76, 77, 80, 83, 85, 89, 93, 96, 98, 101, 104, 107, 108, 111, 113, 113, 119, 121, 123, 130, 131, 134, 140, 140, 146, 149, 192, 193, 198, 200, 201, 205, 205, 209, 211, 220, 224, 241], "ζ = 1/2": [32, 32, 36, 36, 40, 40, 41, 41, 46, 46, 50, 50, 56, 56, 59, 59, 67, 67, 69, 69, 71, 71, 73, 73, 82, 82, 93, 93, 102, 102, 105, 105, 108, 108, 111, 111, 114, 114, 114, 114, 119, 119, 130, 130, 138, 138, 141, 141, 194, 194, 197, 197, 201, 201, 212, 212, 215, 215, 233, 233]}, "(0, ζ, 0)": {"ζ = 0": [0, 0, 0, 27, 43, 45, 46, 47, 47, 52, 56, 57, 58, 59, 61, 61, 61, 65, 66, 67, 70, 72, 73, 74, 76, 79, 81, 82, 85, 93, 98, 105, 108, 110, 111, 111, 112, 116, 122, 124, 125, 130, 131, 131, 133, 151, 153, 157, 192, 192, 193, 194, 200, 201, 204, 208, 209, 220, 223, 248], "ζ = 1/4*": [11, 14, 26, 26, 39, 42, 43, 45, 46, 53, 54, 55, 57, 58, 59, 61, 61, 65, 70, 70, 72, 74, 74, 78, 79, 81, 82, 85, 91, 91, 100, 104, 108, 110, 110, 110, 112, 115, 121, 122, 124, 128, 131, 132, 133, 144, 149, 152, 192, 192, 193, 194, 202, 202, 204, 208, 210, 219, 228, 245], "ζ = 1/2": [21, 21, 28, 28, 41, 41, 44, 44, 46, 46, 52, 52, 56, 56, 62, 62, 64, 64, 70, 70, 74, 74, 78, 78, 79, 79, 88, 88, 101, 101, 106, 106, 108, 108, 110, 110, 112, 112, 117, 117, 123, 123, 133, 133, 133, 133, 148, 148, 192, 192, 194, 194, 204, 204, 205, 205, 215, 215, 238, 238]}, "(0, 0, ζ)": {"ζ = 0": [0, 0, 0, 27, 43, 44, 45, 46, 47, 52, 56, 58, 58, 59, 61, 61, 61, 65, 66, 67, 69, 72, 73, 74, 76, 79, 80, 82, 88, 93, 98, 100, 105, 108, 111, 111, 112, 117, 122, 124, 125, 130, 131, 133, 137, 151, 153, 157, 192, 193, 193, 200, 200, 201, 204, 208, 209, 220, 223, 241], "ζ = 1/4*": [16, 21, 27, 35, 38, 41, 43, 47, 48, 49, 52, 52, 56, 57, 58, 58, 63, 64, 64, 70, 70, 73, 76, 77, 80, 82, 84, 88, 95, 96, 99, 101, 104, 108, 111, 112, 114, 114, 119, 122, 124, 130, 131, 132, 136, 141, 146, 149, 193, 194, 198, 201, 201, 201, 208, 208, 216, 217, 221, 237], "ζ = 1/2": [28, 28, 30, 30, 37, 37, 46, 46, 49, 49, 53, 53, 56, 56, 57, 57, 60, 60, 68, 68, 73, 73, 74, 74, 83, 83, 94, 94, 104, 104, 106, 106, 107, 107, 109, 109, 112, 112, 119, 119, 123, 123, 132, 132, 134, 134, 142, 142, 195, 195, 197, 197, 202, 202, 211, 211, 217, 217, 227, 227]}}, "density_of_states": {"bin_width_cm-1": 20, "percent_of_modes": [0, 9, 17, 15, 8, 17, 11, 3, 0, 7, 9, 4, 0]}, "mean_frequency_cm-1": 108, "mean_frequency_by_element_cm-1": {"K": 101, "Ca": 180, "Br": 86}, "debye_temperature_of_the_mean_frequency_K": 207, "widest_gap_cm-1": 35, "branch_groups": [{"branches": 48, "range_cm-1": [0, 157], "kinetic_energy_percent": {"Br": 70, "K": 25}}, {"branches": 12, "range_cm-1": [192, 248], "kinetic_energy_percent": {"Ca": 78, "Br": 20}}], "zero_point_energy_meV_per_atom": 20.1, "vibrational_free_energy_meV_per_atom": {"50 K": 18, "100 K": 10, "200 K": -20, "298 K": -62, "600 K": -234, "1000 K": -523}, "vibrational_entropy_J_per_K_mol_atoms": {"50 K": 9.2, "100 K": 20.8, "200 K": 36.1, "298 K": 45.6, "600 K": 62.8, "1000 K": 75.4}, "isochoric_heat_capacity_J_per_K_mol_atoms": {"50 K": 13.1, "100 K": 20.0, "200 K": 23.4, "298 K": 24.2, "600 K": 24.8, "1000 K": 24.9}, "isochoric_specific_heat_at_298_K_J_per_g_K": 0.38, "mean_on_site_force_constant_N_per_m": {"K": 26, "Ca": 84, "Br": 45}, "rms_displacement_along_one_axis_at_298_K_Å": {"K": 0.189, "Ca": 0.132, "Br": 0.17}, "rms_displacement_along_one_axis_at_0_K_Å": {"K": 0.072, "Ca": 0.055, "Br": 0.057}, "rms_displacement_by_axis_at_298_K_Å": {"K": {"a": 0.165, "b": 0.204, "c": 0.196}, "Ca": {"a": 0.124, "b": 0.132, "c": 0.14}, "Br": {"a": 0.163, "b": 0.171, "c": 0.174}}}, "ground_state": {"method": "r²SCAN+rVV10", "program": "dft", "energy_above_hull_meV_per_atom": 9, "magnetic_order": "none"}, "notes_on_the_results": {"notes": ["The zone's boundary is listed only where a wave doubles the cell. The softest mode there has 76% of its kinetic energy on Br, 13% on K and 11% on Ca, and moves the atoms mostly along c.", "The remaining notes are on the crystal's structure and ground state.", "The crystal lies 9 meV per atom above another structure of this formula, one from the Materials Project in space group Cmcm."]}, "run_times": {"this_property": ["r²SCAN+rVV10 single point (20 atoms, 32 k-points): 32 s on 4 vCPUs (AMD EPYC).", "r²SCAN+rVV10 single point, 80 runs: from 10 s (20 atoms, 32 k-points) to 31 s (40 atoms, 16 k-points) on 16 vCPUs (AMD EPYC), summing to 30 min.", "r²SCAN DFPT permittivity and Born charges with their ground state (20 atoms, 3×3×3 k-mesh, further k-points of its own for the field's response): 17 s on 16 vCPUs (AMD EPYC).", "phonopy, phonon spectrum and thermal properties from given force constants (20 atoms): 3 s on 4 vCPUs (AMD EPYC).", "phonopy, phonon density of states from given force constants (20 atoms): 2 s on 4 vCPUs (AMD EPYC).", "phonopy, phonon dispersion from given force constants (20 atoms): 2 s on 4 vCPUs (AMD EPYC).", "Together these used 8.1 vCPU-hours."]}}